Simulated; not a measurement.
{"formula": "La4N2Se3", "space_group": "C2/m", "property": "large polarons", "method": {"name": "r²SCAN+rVV10, by Fröhlich's model and Feynman's solution of it, from the band masses, the Born charges and the vibrations at Γ, with the response to a field in r²SCAN", "program": "dft", "known_error": "In our tests on six simple semiconductors and halides, the electrons' coupling lay within 20% of the value that follows from measurements in five (listed by Devreese, arXiv:cond-mat/0004497) and was half of it in CuCl (whose measured phonon we took from memory), and holes, edges of d or f bands and compounds of Pb, Bi or Po weren't tested."}, "notes": ["Spin–orbit coupling is left out. Where an edge is made of the levels of Se, other than s levels, it can change that carrier's mass severalfold, and the other values change with the mass.", "Masses are in electron masses, at the polar phonons' energy from each band edge, and α is the Fröhlich coupling. The model leaves out short-range forces, which can trap a carrier whatever its α.", "Here k is in the reciprocal vectors of the cell that is given.", "The remaining notes are on the crystal's structure and ground state.", "The gap in r²SCAN+rVV10 is typically 20 to 30% too narrow, by our tests."], "caution": "Some of these results are doubtful; see the notes after them.", "structure": {"cell": {"a": 13.732, "b": 4.157, "c": 9.704, "beta": 124.32}, "sites": [["La", "4i", 0.1131, 0, 0.3967], ["La", "4i", 0.3086, 0, 0.8698], ["N", "4i", 0.3084, 0, 0.6423], ["Se", "2a", 0, 0, 0], ["Se", "4i", 0.384, 0, 0.2664]], "relaxed_in": "r²SCAN+rVV10", "starting_structure": "a guess, made by putting other elements into another crystal's structure, and relaxing or resizing it with learned potentials"}, "values": {"electron_frohlich_coupling": 1.92, "electron_polaron_binding_meV": 65, "electron_polaron_mass_m_e": 1.0, "hole_frohlich_coupling": null, "hole_polaron_binding_meV": null, "hole_polaron_mass_m_e": null, "mean_longitudinal_polar_phonon_meV": 34}, "ground_state": {"method": "r²SCAN+rVV10", "program": "dft", "energy_above_hull_meV_per_atom": 20, "magnetic_order": "none"}, "notes_on_the_results": {"notes": ["ε∞ is 6.79 and ε₀ is 21.5, and 1/ε∞ − 1/ε₀, as a mean over directions, is 0.100. The longitudinal polar modes that screen most lie between 10 and 69 meV. One mean stands for them only roughly.", "Electrons, at the zone-boundary point k = (1, 0, 0): the conductivity mass is 0.67, and α uses ⟨√m⟩² = 0.78. Summed over the polar modes, α is 1.92, and with a mean phonon of 33 meV the length √(ħ/2mω) is 12.1 Å. The polaron is bound by 65.0 meV, and its mass is 1.0. With the band's anisotropy, the coupling is taken to add to the polaron's mass as α = 2.25 would in a round band. By direction and band, the masses run from about 0.36 to 2.4 or more, so one mass stands for them only roughly.", "Holes, at Γ: the conductivity mass is 0.96, and α uses ⟨√m⟩² = 1.1. Summed over the polar modes, α is 2.30, and with a mean phonon of 33 meV the length √(ħ/2mω) is 10.0 Å. The polaron is bound by 79.3 meV, and its mass is 1.7. With the band's anisotropy, the coupling is taken to add to the polaron's mass as α = 2.80 would in a round band. By direction and band, the masses run from about 0.45 to 2.8 or more, so one mass stands for them only roughly. None of these numbers for the holes counts as a value, since in r²SCAN+rVV10 another valley at a point near k = (0.85, 0.42, −0.52), or a flat stretch of the band, lies within 0.05 eV of their edge, and the model leaves that out.", "With so narrow a calculated gap, ε∞ and a light band's mass can be far off, and the polarons' values with them.", "The remaining notes are on the crystal's structure and ground state.", "The crystal lies 20 meV per atom above another structure of this formula, one built by analogy with a form of Ce₄N₂Se₃, in space group Pnma.", "Another structure of this formula, one from the Materials Project in space group C2/c, lies 18 meV per atom below the crystal."]}, "run_times": {"this_property": ["r²SCAN+rVV10 finite-difference Γ-point phonons with their ground state (9 atoms, 81 k-points): 43 s on 16 vCPUs (AMD EPYC).", "r²SCAN DFPT permittivity and Born charges with their ground state (9 atoms, 81 k-points, further k-points of its own for the field's response): 42 s on 16 vCPUs (Intel Xeon).", "r²SCAN+rVV10 single point with band energies, 2 runs (9 atoms, 48 k-points, bands at 105 k-points): 11 to 12 s each on 16 vCPUs (Intel Xeon).", "r²SCAN+rVV10 single point with band energies, 2 runs (9 atoms, 48 k-points, bands at 15 k-points): 5 s each on 4 vCPUs (AMD EPYC).", "Together these used 29 vCPU-minutes."]}}